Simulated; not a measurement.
{"formula": "ZrS", "space_group": "P4/nmm", "property": "surface energy and work function", "of": {"face": "(1 1 1)", "termination": "S, with Zr at 0.25 Å beneath it as cut"}, "method": {"name": "r²SCAN on a slab", "program": "dft", "known_error": "In our r²SCAN tests, work functions were 0.2 eV too low on average and up to 0.7 (37 faces of 16 crystals), and five elements' mean surface energies within 21% of measurement; compounds' are untested."}, "notes": ["The surface stress is rough: in our test on one face of a metal, it went from 0.8 to 1.9 N/m with the mesh and the thickness.", "The cut breaks 19.3 Zr–S (2.62 to 2.87 Å) and 19.3 Zr–Zr (3.28 to 3.60 Å) bonds per nm², for the two new faces together.", "The slab is bare and stoichiometric. A learned potential (PET-OMat) chose its cut and starting positions, from which r²SCAN relaxed it. A reconstruction may have been missed, and no other thickness was tried."], "structure": {"origin_choice": 2, "cell": {"a": 3.602, "c": 5.552}, "sites": [["Zr", "2c", 0.25, 0.25, 0.1861], ["S", "2c", 0.25, 0.25, 0.7036]], "relaxed_in": "r²SCAN", "starting_structure": "a calculated one from the Materials Project", "slab": {"atoms": 28, "thickness_A": 16.2, "surface_cell": {"a": 5.09, "b": 6.62, "gamma": 67.4}}}, "values": {"surface_energy_J_per_m2": 0.87, "work_function_eV": 3.11, "tensile_surface_stress_averaged_over_directions_N_per_m": 1.5, "outer_atoms_move_out_from_slab_middle_A": {"S": 0.1}}, "ground_state": {"method": "r²SCAN", "program": "dft", "energy_above_hull_meV_per_atom": 197, "magnetic_order": "none"}, "notes_on_the_results": {"notes": ["The remaining notes are on the crystal's structure and ground state.", "The crystal lies 197 meV per atom above another structure of this formula, one built by analogy with a form of HfS, in space group P-6m2."]}, "run_times": {"this_property": ["The learned potential PET-OMat, first guess at the structure, which DFT may not use (4 atoms): 7 s on 4 vCPUs (Intel Xeon).", "The learned potential PET-OMat, screening and relaxations of candidate slabs, 3 runs (at most 112 atoms): from 25 s (1 face) to 54 s (12 faces) on 16 vCPUs, summing to 1.9 min.", "r²SCAN relaxation in a fixed cell, 3 runs (cell with vacuum): from 8 s (12 atoms, 100 k-points, 5 steps) to 22 s (24 atoms, 56 k-points, 6 steps) on 16 vCPUs, summing to 51 s.", "r²SCAN single point, 4 runs: from 11 s (4 atoms, 2,700 k-points) to 49 s (4 atoms, 3,388 k-points) on 4 vCPUs (AMD EPYC), summing to 1.7 min.", "r²SCAN single point, 2 runs (cell with vacuum): 21 s (24 atoms, 110 k-points) and 28 s (28 atoms, 121 k-points) on 16 vCPUs (AMD EPYC).", "Together these used 64 vCPU-minutes.", "These runs were for 3 cuts of its faces together."]}}